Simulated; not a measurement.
{"formula": "Al4SiC4", "space_group": "P6_3mc", "property": "effective masses", "method": {"name": "r²SCAN without spin–orbit coupling or phonons, as the bare bands' conductivity masses, averaged over each edge's carriers at 300 K", "program": "The DFT code and BoltzTraP2 26.3.1", "known_error": "In our tests against HSE06 with spin–orbit coupling, r²SCAN's mean masses were 8% off for the electrons of 12 semiconductors and 13% off for the holes of nine, which were mostly too light."}, "notes": ["A carrier's mass is the harmonic mean over directions.", "The distance to the next band is the least at one k-point, among the states within 0.1 eV of the edge.", "The remaining notes are on the crystal's structure and ground state.", "The gap in r²SCAN is typically 20 to 30% too narrow, by our tests."], "caution": "The crystal's structure or ground state is in some doubt; see the notes after the results.", "values": {"electron_mass_mₑ": 0.34, "electron_masses_by_direction_mₑ": {"in the ab plane": 0.3, "along c": 0.5}, "electron_density_of_states_mass_mₑ": 0.77, "effective_density_of_conduction_states_at_300_K_per_cm3": 1.7e+19, "conduction_bottom_at": "M", "distance_to_the_next_conduction_band_eV": 0.09, "hole_mass_mₑ": 2.4, "hole_masses_by_direction_mₑ": {"in the ab plane": 1.7, "along c": 21}, "hole_density_of_states_mass_mₑ": 5.2, "effective_density_of_valence_states_at_300_K_per_cm3": 3e+20, "valence_top_at": "Γ", "distance_to_the_next_valence_band_eV": 0.0}, "structure": {"cell": {"a": 3.276, "c": 21.687}, "sites": [["Al", "2a", 0, 0, 0], ["Al", "2b", "1/3", "2/3", 0.0849], ["Al", "2b", "1/3", "2/3", 0.3035], ["Al", "2b", "1/3", "2/3", 0.8956], ["Si", "2a", 0, 0, 0.1858], ["C", "2a", 0, 0, 0.1], ["C", "2a", 0, 0, 0.3488], ["C", "2b", "1/3", "2/3", 0.2132], ["C", "2b", "1/3", "2/3", 0.9836]], "relaxed_in": "r²SCAN", "starting_structure": "a measured one from the Crystallography Open Database"}, "ground_state": {"method": "r²SCAN", "program": "dft", "energy_above_hull_meV_per_atom": 51, "magnetic_order": "none"}, "notes_on_the_results": {"notes": ["Two bands meet at the valence top.", "The remaining notes are on the crystal's structure and ground state.", "Learned potentials relaxed some other structures of this formula and put them higher, and DFT didn't calculate them, so one may still be lower."]}, "run_times": {"this_property": ["r²SCAN single point with band energies, 2 runs (18 atoms, 98 k-points): 9 s (bands at 42 k-points) and 9 s (bands at 1 k-point) on 4 vCPUs.", "r²SCAN single point with band energies, 5 runs (18 atoms, 98 k-points): from 8 s (bands at 135 k-points) to 32 s (bands at 320 k-points) on 16 vCPUs (AMD EPYC), summing to 79 s.", "BoltzTraP2, band interpolation and Boltzmann transport (18 atoms, 7 bands, 418 irreducible k-points): 19 s on 4 vCPUs (AMD EPYC).", "Together these used 24 vCPU-minutes."]}}